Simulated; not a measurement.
{"formula": "PdCrO2", "space_group": "R-3m", "property": "surface energy and work function", "of": {"face": "(0 0 0 1)", "terminations": ["Pd, with O at 2.01 Å beneath it as cut", "O, with Cr at 1.02 Å beneath it as cut"]}, "method": {"name": "r²SCAN on a slab", "program": "dft", "known_error": "In our r²SCAN tests on four faces of Fe and Ni, work functions were 0.25 to 1.0 eV too low, and Fe's mean surface energy matched measurement; other magnets' are untested."}, "notes": ["The slab was started in the crystal's magnetic order, and no other was tried at the face.", "The surface stress is rough: in our test on one face of a metal, it went from 0.8 to 1.9 N/m with the mesh and the thickness.", "The moments are sizes, for each element's outermost atoms, however deep those lie. Each is within a sphere whose radius is about 0.4 of its atom's shortest bond, so a change in that bond at the face changes the value by that alone.", "The cut breaks 13.6 Pd–O (2.01 Å) bonds per nm², for the two new faces together.", "The slab's two sides differ, so its energy and stress are their means, and any pair of numbers is in the order of the terminations.", "The slab's atoms weren't shaken in DFT, so any distortion that orders the orbitals at the face may have been missed. In our tests with a U on six faces whose ions have a choice of orbitals, shaking lowered two surface energies, by 12 and 23%.", "The slab is bare and stoichiometric. A learned potential (PET-OMat) chose its cut and starting positions, from which r²SCAN relaxed it, with its middle held. A reconstruction may have been missed, and no other thickness was tried.", "The remaining notes are on the crystal's structure and ground state.", "Without a U, r²SCAN can turn an insulating oxide or halide with moments into a metal.", "r²SCAN can give a metal moments that are too large, or that the real one lacks, and can choose the wrong order."], "caution": "Some of these results are doubtful; see the notes after them.", "values": {"mean_surface_energy_J_per_m2": 1.86, "work_function_eV": [4.62, 7.23], "mean_tensile_surface_stress_averaged_over_directions_N_per_m": 1.7, "outer_atoms_move_out_from_slab_middle_A": [{"Pd": 0.06}, {"O": -0.1}], "moment_within_spheres_of_topmost_atoms_μB": [{"Cr": 2.3}, {"Cr": 2.01}], "their_moment_within_spheres_in_the_crystal_μB": [{"Cr": 2.34}, {"Cr": 2.34}]}, "structure": {"cell": {"a": 2.917, "c": 18.17}, "sites": [["Pd", "3a", 0, 0, 0], ["Cr", "3b", 0, 0, 0.5], ["O", "6c", 0, 0, 0.1106]], "relaxed_in": "r²SCAN", "starting_structure": "a calculated one from the Materials Project", "slab": {"atoms": 32, "thickness_A": 12.1, "surface_cell": {"a": 5.07, "b": 5.81, "gamma": 90.0}}}, "ground_state": {"method": "r²SCAN", "program": "dft", "energy_above_hull_meV_per_atom": 0, "magnetic_order": "antiferromagnetic"}, "notes_on_the_results": {"notes": ["In r²SCAN+U (U = 1 eV on Cr) the crystal is a metal. Here it's relaxed and cut without the U, which our slabs keep only for closed shells, or for magnets with a clear gap. The slab's d or f electrons may still have settled in other orbitals than the crystal's, which isn't checked directly.", "The remaining notes are on the crystal's structure and ground state.", "A non-collinear magnetic order, of which none was calculated, is likely to be lower.", "In its magnetic order, a distortion strains the crystal by up to 0.5% and shifts atoms by up to 0.02 Å, which is averaged out in the structure that is given."]}, "run_times": {"this_property": ["The learned potential PET-OMat, first guess at the structure, which DFT may not use (16 atoms): 8 s on 4 vCPUs (AMD EPYC).", "The learned potential PET-OMat, screening and relaxations of candidate slabs, 3 runs (at most 96 atoms): from 59 s (1 face) to 3.4 min (10 faces) on 16 vCPUs (AMD EPYC), summing to 5.8 min.", "r²SCAN relaxation in a fixed cell, 4 runs (spin-polarised, cell with vacuum): from 81 s (32 atoms, 56 k-points, 7 steps) to 12 min (80 atoms, 21 k-points, 8 steps) on 16 vCPUs (AMD EPYC), summing to 23 min.", "r²SCAN single point, 7 runs (spin-polarised): from 49 s (16 atoms, 1,210 k-points) to 11 min (80 atoms, 50 k-points, cell with vacuum) on 16 vCPUs (AMD EPYC), summing to 26 min.", "Together these used 15 vCPU-hours.", "These runs were for 4 cuts of its faces together."]}}